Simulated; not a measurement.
{"formula": "TiP2O7", "space_group": "P2_1/c", "property": "refractive index and optical absorption", "method": {"name": "r²SCAN by independent particles, moved to HSE06's gap, without excitons, local fields, phonons or spin–orbit coupling", "program": "dft", "known_error": "In our tests on 54 crystals with direct gaps over 1.2 eV, it missed the refractive index measured below the gap by 3% on average, while Abbe numbers were about a quarter too high, and absorption near the edge was often only half the measured."}, "notes": ["The onsets share the error of HSE06's gap. In our tests on 35 oxides of early transition metals to which it gave over 4 eV, HSE06's gap was always wider than the measured one, mostly an edge of absorption, by 1.0 eV on average.", "Coordinates of k are in the reciprocal axes of the conventional cell.", "The remaining notes are on the crystal's structure and ground state.", "In a wide-gap oxide of Ti, V, Nb, Ta, Mo or W, the gap in r²SCAN is typically 0 to 15% below the measured edge of absorption, by our tests."], "values": {"refractive_index_at_long_wavelengths": 1.77, "electronic_permittivity": 3.13, "refractive_index_at_589_nm": 1.81, "refractive_index_at_589_nm_by_polarisation": {"at 11° from a": 1.77, "along b": 1.82, "at 30° from c": 1.84}, "birefringence_at_long_wavelengths": 0.062, "birefringence_at_589_nm": 0.07, "abbe_number": 26, "onset_of_direct_absorption_at_1_per_μm_eV": 4.72, "onset_above_band_gap_eV": 0.1, "onset_of_direct_absorption_at_10_per_μm_eV": 4.89, "direct_absorption_at_589_nm_per_μm": 0, "efficiency_of_an_ideal_solar_cell_0.5_μm_thick_by_direct_absorption_percent": 0.0}, "structure": {"cell": {"a": 7.138, "b": 8.155, "c": 9.382, "beta": 109.55}, "sites": [["Ti", "4e", 0.2198, 0.0088, 0.2558], ["P", "4e", 0.18, 0.6973, 0.45], ["P", "4e", 0.4216, 0.2363, 0.5581], ["O", "4e", 0.0492, 0.5788, 0.334], ["O", "4e", 0.1418, 0.6263, 0.8957], ["O", "4e", 0.1666, 0.6724, 0.6057], ["O", "4e", 0.2916, 0.1834, 0.4012], ["O", "4e", 0.3077, 0.1467, 0.1236], ["O", "4e", 0.4019, 0.6547, 0.4598], ["O", "4e", 0.4875, 0.5911, 0.8418]], "relaxed_in": "r²SCAN", "starting_structure": "a calculated one from the Materials Project"}, "ground_state": {"method": "r²SCAN", "program": "dft", "energy_above_hull_meV_per_atom": 10, "magnetic_order": "none"}, "notes_on_the_results": {"notes": ["Every transition is moved up by 1.32 eV, which makes the least direct gap 4.66 eV, as in HSE06. The band gap in HSE06 is 4.62 eV, and without phonons nothing is absorbed between the two.", "The transition across r²SCAN's least direct gap, at the zone-boundary point k = (0.5, 0, 0), is weak: its Kane energy 2|p|²/m is 0.06 eV, as a mean over polarisations. The first transition at that point whose mean Kane energy is 1 eV or more lies 1.47 eV higher.", "Some polarisation reaches 1 per μm at 4.67 eV, and at 4.82 eV all of them do, a spread of 0.15 eV. The first polarisation lies along b and the last at 43° from a, 90° apart.", "Up to 12 eV, the mean ε₂, smoothed by 0.1 eV, has peaks of 4.3 at 5.3 eV and 1.6 at 8.4 eV.", "The remaining notes are on the crystal's structure and ground state.", "The crystal lies 10 meV per atom above another structure of this formula, one built by analogy with a form of TiAs₂O₇, in space group P2_1/c too but with its atoms arranged differently."]}, "run_times": {"this_property": ["HSE06 single point with band energies (40 atoms, 12 k-points, bands at 8 k-points): 36 s on 16 vCPUs (Intel Xeon).", "r²SCAN single point with independent-particle optics (40 atoms, 36 k-points, 261 bands, k·p interpolation between the k-points): 59 s on 16 vCPUs (Intel Xeon).", "r²SCAN single point with independent-particle optics (40 atoms, 36 k-points, 1 k-point for the optics, 81 empty bands): 27 s on 16 vCPUs (Intel Xeon).", "Together these used 33 vCPU-minutes."]}}